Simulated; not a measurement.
{"formula": "Zr6FeZn5", "space_group": "Immm", "property": "magnetic moments under pressure", "method": {"name": "r²SCAN, from cells of slightly less and more volume with the shape and atoms relaxed, at 0 K", "program": "dft", "known_error": "In our tests of r²SCAN on three strongly magnetic metals, the net moment's fall with pressure was within 12% of the measured one in two of them, but three times too small in YFe₂, and in 29 crystals whose d ln m/d ln V was 1 or more, another meta-GGA found no magnetic order in half, and typically differed by a factor of two in the rest."}, "notes": ["The remaining notes are on the crystal's structure and ground state.", "r²SCAN puts the magnetic metals Cr, Fe and Co too low in energy beside many of their compounds, so one that has been made can seem unstable, most of all where that element is among its competing phases.", "r²SCAN can give a metal moments that are too large, or that the real one lacks, and can choose the wrong order."], "structure": {"cell": {"a": 4.684, "b": 6.605, "c": 14.048}, "sites": [["Zr", "4g", 0, 0.2432, 0], ["Zr", "8l", 0, 0.2541, 0.3368], ["Fe", "2b", 0, 0.5, 0.5], ["Zn", "2c", 0.5, 0.5, 0], ["Zn", "4i", 0, 0, 0.1707], ["Zn", "4j", 0.5, 0, 0.3327]], "relaxed_in": "r²SCAN", "starting_structure": "a calculated one from the Alexandria database"}, "values": {"log_moment_slope_with_log_volume": 2.93, "hydrostatic_bulk_modulus_GPa": 111}, "ground_state": {"method": "r²SCAN", "program": "dft", "energy_above_hull_meV_per_atom": 35, "magnetic_order": "ferrimagnetic"}, "notes_on_the_results": {"notes": ["With 2% less and more volume (steps of 0.02 in ln V), and the shape and atoms relaxed, in the same magnetic order, the pressure changes by +2.32 and −2.13 GPa, which is a bulk modulus of 111 GPa. Each 1% of volume changes a by 0.33%, b by 0.35% and c by 0.33%.", "The integral of the spin density's size, which is 0.30 μB per atom, changes by −5.73% when squeezed and by +5.99% when stretched, so d ln m/d ln V is 2.93. The net moment changes by −0.002 and 0.000 μB per formula unit."]}, "run_times": {"this_property": ["r²SCAN relaxation in a fixed cell, 6 runs (12 atoms, 432 k-points, spin-polarised): from 32 s to 85 s (both of those: 3 steps) on 16 vCPUs, summing to 5.8 min."]}}